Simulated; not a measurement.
{"formula": "RhPtIn2", "space_group": "P4/mmm", "property": "optical response and colour of a metal", "method": {"name": "r²SCAN", "program": "dft", "known_error": "In our tests on 21 metals, its reflectance near 633 nm missed the measured one by 4 percentage points in the median, but by 19 to 28 in copper, TiN and AuAl₂, and in an earlier test by 38 in VN."}, "notes": ["The spectrum is that of independent particles, without local fields or spin–orbit coupling. The free electrons' damping isn't calculated, but taken as 0.1 eV. The transitions between bands are smeared by 0.1 eV, and their lifetimes, which would smooth peaks and dips, are left out.", "A reflectance is a flat surface's at normal incidence, and the colour is that of its mirror reflection in daylight. They and ε are means over polarisations. The film is free-standing and has that mean ε, and the sunlight is AM1.5G. The sphere is far smaller than the wavelength, and a value for a range is a mean over photon energy. The dip is the lowest clear local minimum from 390 to 750 nm, and its place is only rough.", "The lowest plasmon is taken as the first energy at which ε₁ rises through zero with an ε₂ under 2, or under 5 if that zero is sharp. The strongest peak of energy loss can lie far higher. Over 8 eV ε₁ often grazes zero, so the plasmon can be many eV wide, and another zero could have counted. Its energy hasn't been tested against measurement."], "caution": "The crystal's structure or ground state is in some doubt; see the notes after the results.", "structure": {"cell": {"a": 4.304, "c": 3.677}, "sites": [["Rh", "1a", 0, 0, 0], ["Pt", "1c", 0.5, 0.5, 0], ["In", "2e", 0, 0.5, 0.5]], "relaxed_in": "r²SCAN", "starting_structure": "a calculated one from the Alexandria database"}, "values": {"unscreened_plasma_energy_of_free_electrons_eV": 6.35, "least_unscreened_plasma_energy_over_polarisations_eV": 5.25, "polarisation_of_plasmon_and_onset": "along c", "lowest_plasmon_eV": 14.33, "interband_onset_eV": null, "reflectance_percent": {"450 nm": 48, "550 nm": 43, "633 nm": 42, "650 nm": 42}, "permittivity_at_633_nm": {"ε1": 2.3, "ε2": 11}, "dip_in_reflectance": {"wavelength_nm": 600, "reflectance_percent": 41}, "interband_ε2": {"0.5 eV": 25, "0.75 eV": 15, "1 eV": 11, "1.25 eV": 10, "1.5 eV": 9.5, "2 eV": 11, "3 eV": 12, "5 eV": 8.7}, "colour_CIELAB": {"L*": 72, "a*": 0, "b*": -5, "C*": 5}, "sunlight_absorbed_by_an_opaque_piece_percent": 43, "daylight_through_a_10_nm_film_percent": 34, "width_of_hyperbolic_range_eV": 0.0, "absorption_of_a_small_sphere_in_water_um2_per_um3": {"400 to 700 nm": 17, "700 to 1350 nm": 8.4}, "mean_interband_ε2_from_800_to_2500_nm": 13}, "ground_state": {"method": "r²SCAN", "program": "dft", "energy_above_hull_meV_per_atom": 75, "magnetic_order": "none"}, "notes_on_the_results": {"notes": ["The free electrons' plasma energy is 6.35 eV (5.3 across c and 8.1 along c). The plasmon is given for light polarised along c, where the crystal conducts best. That polarisation's ε₁ first rises through zero at 4.17 eV, but with an ε₂ of 8.0 that is too damped to count as a plasmon. The lowest zero that is sharp, or has little loss, is the plasmon at 14.33 eV.", "Up to 8 eV, the mean ε₂ of the transitions between bands has local peaks of 15 at 2.6 eV and 10 at 5.6 eV. For light polarised along c, the ε₂ of the transitions between bands is already over 1 at 0.3 eV, the lowest energy that is looked at, so no onset is given. A clear window, in which it stays under 1 just above the plasmon, is looked for only where the plasmon lies under 5 eV.", "At 633 nm, by axis, ε is 4.7 + 11i across c and −2.4 + 11i along c. Depending on the polarisation, it reflects 38% across c and 49% along c, a contrast of 11 points.", "Between 0.5 and 5 eV, a small sphere of it in water absorbs with its most prominent peak at 1.80 eV, where its cross-section for each volume is 16 μm² per μm³ and ε is −5.2 + 9.0i for the polarisation that absorbs most. By 5 eV that cross-section has risen further, to 41. The sphere's plasmon needs ε₁ near −3.5 and a small ε₂.", "From 1.59 eV to 4.17 eV, ε₁ is negative for one polarisation and positive for another, and that is the widest of several such stretches. But to count as hyperbolic it has to be larger in size than ε₂ in both, and no such range is 0.05 eV wide. Within that stretch it comes nearest at 1.87 eV, where ε is 3.9 + 11i across c and −3.6 + 10i along c.", "The remaining notes are on the crystal's structure and ground state.", "The crystal's relaxation moved far from the starting structure.", "The crystal's relaxation began in space group Cmmm with 4 atoms in the primitive cell, and ended within 0.03 Å of the higher symmetry of space group P4/mmm."]}, "run_times": {"this_property": ["r²SCAN single point with independent-particle optics (4 atoms, 784 k-points, 392-point k-mesh for the optics, 63 bands, k·p interpolation between the k-points): 74 s on 4 vCPUs (Intel Xeon)."]}}